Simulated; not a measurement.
{"formula": "Sr2Pb2DyCu3O8", "space_group": "P4/mmm", "property": "electronic permittivity and Born charges", "method": {"name": "HSE06 perturbation theory, with the ions held, on the structure from r²SCAN, in its magnetic order", "program": "our DFT code", "known_error": "In our tests of HSE06 on 15 magnetic insulators, beside four in which it gave no value or didn't finish, the electronic permittivity was typically 6% from the measured one, and no crystal's mean error was much over 10%, except in two compounds of Eu, whose values were 20 and 51% too high, but no tested crystal had 4f in the core."}, "notes": ["The values leave out spin–orbit coupling.", "The remaining notes are on the crystal's structure and ground state.", "Dy is calculated as trivalent, with its 4f electrons held in the core, so their moment and levels are left out. Its PAW file is pslibrary's, regenerated with an added f projector that was set by agreement with VASP.", "r²SCAN binds monovalent Cu in oxides too weakly against divalent Cu and the metal, by about 0.1 eV for each Cu atom in our test against measurement. So it makes Cu₂O unstable against CuO and Cu, though the real one is stable.", "The ground state's values with spin–orbit coupling are our DFT code's without it, plus the changes that VASP finds in r²SCAN, since our DFT code can't add it with our PAW files that hold 4f electrons in the core.", "r²SCAN can choose the wrong magnetic order, or give one to a crystal that really has none."], "caution": "Some of these results are doubtful; see the notes after them.", "structure": {"cell": {"a": 3.801, "c": 15.772}, "sites": [["Sr", "2g", 0, 0, 0.22], ["Pb", "2h", 0.5, 0.5, 0.3868], ["Dy", "1a", 0, 0, 0], ["Cu", "1b", 0, 0, 0.5], ["Cu", "2h", 0.5, 0.5, 0.1027], ["O", "2g", 0, 0, 0.3832], ["O", "2h", 0.5, 0.5, 0.2502], ["O", "4i", 0, 0.5, 0.0917]], "relaxed_in": "r²SCAN", "starting_structure": "a calculated one from the Materials Project"}, "values": {"electronic_permittivity": null, "refractive_index": null, "principal_refractive_indices": null, "birefringence": null, "reflectance_below_the_gap": null, "electronic_polarisability_Å3_per_formula_unit": null, "electronic_permittivity_tensor": null, "born_charges_e": null}, "ground_state": {"method": "r²SCAN", "program": "our DFT code", "energy_above_hull_meV_per_atom": 13, "magnetic_order_without_4f_moments": "antiferromagnetic"}, "notes_on_the_results": {"notes": ["The numbers that follow are only as calculated, and are too unsure to count as results. The response to a field didn't converge with the k-points of our usual mesh, and a run on a finer one gave no result.", "Electronic permittivity ε∞, with the ions held: 5.67 in the plane of a and b and 5.10 along c, with a mean of 5.48. Well below the gap and above the vibrations, the mean gives a refractive index of 2.341, and the birefringence is 0.122, with the lower index for a field along c.", "Born charges in e, as means over directions, with their range over an element's sites: Sr +2.61, Pb +3.01, Dy +4.19, Cu +0.15 to +2.06, O −2.63 to −2.40.", "Where the gap without exact exchange is narrow or closed, as it is here, HSE06's electronic permittivity can be far off.", "The structure's stability wasn't tested in HSE06. In r²SCAN a vibration at Γ is imaginary, at 113i cm⁻¹.", "The remaining notes are on the crystal's structure and ground state.", "The ground state's band edges weren't searched for again with spin–orbit coupling, so its gap with that may be too wide.", "Without a U, the gap in r²SCAN of a compound with moments on an open d shell can be several times too narrow."]}, "run_times": {"this_property": ["Our DFT code, HSE06 single point (32 atoms, 16 k-points, spin-polarised): 7.3 min on 16 vCPUs (AMD EPYC).", "Our DFT code, HSE06 DFPT permittivity and Born charges with their ground state (32 atoms, 16 k-points, spin-polarised): 35 min on 32 vCPUs (AMD EPYC).", "Our DFT code, PBEsol+U single point, 2 runs (32 atoms, 18 k-points, spin-polarised): 65 to 78 s each on 4 vCPUs (AMD EPYC).", "Our DFT code, PBEsol+U single point (32 atoms, 100 k-points, spin-polarised): 54 s on 16 vCPUs (Intel Xeon).", "Our DFT code, PBEsol+U search for the lowest filling of the orbitals (32 atoms, 9 k-points, spin-polarised, light settings): 32 s on 4 vCPUs (AMD EPYC).", "Our DFT code, PBEsol+U single point with band energies, 2 runs (32 atoms, 100 k-points, spin-polarised): 51 s (bands at 3 k-points) and 55 s (bands at 41 k-points) on 16 vCPUs.", "Our DFT code, HSE06 DFPT permittivity and Born charges with their ground state, out of memory (32 atoms, 147 k-points, spin-polarised): 4.7 h on 32 vCPUs (Intel Xeon).", "Together these used 172 vCPU-hours."]}}